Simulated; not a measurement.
{"formula": "CaMn2O4", "space_group": "Pbcm", "property": "electronic permittivity and Born charges", "method": {"name": "HSE06 perturbation theory, with the ions held, on the structure from r²SCAN+U (U = 1.7 eV on Mn), in its magnetic order", "program": "dft", "known_error": "In our tests of HSE06 on 15 magnetic insulators, beside four in which it gave no value or didn't finish, the electronic permittivity was typically 6% from the measured one, and no crystal's mean error was much over 10%, except in two compounds of Eu, whose values were 20 and 51% too high."}, "notes": ["The indices and the reflectance, at normal incidence, hold well below the gap and above the vibrations, and the polarisability is by Clausius and Mossotti's relation. A single permittivity is a mean over directions, and the single index and the reflectance follow from the mean electronic permittivity. The principal indices are listed lowest first, and the birefringence is their spread.", "Tensors have x along a and y in the plane of a and b, and a Born tensor is that of the atom at its site's listed position, with a row for each direction of the field. An element's sites are numbered in the structure's order.", "The structure's stability wasn't tested in HSE06.", "The remaining notes are on the crystal's structure and ground state.", "In our tests on oxides, the gap in r²SCAN with a U missed measured ones by 0.5 eV on average, and was about as often too wide as too narrow.", "r²SCAN+U can choose the wrong magnetic order, or give one to a crystal that really has none."], "values": {"electronic_permittivity": 4.81, "refractive_index": 2.19, "principal_refractive_indices": [2.118, 2.219, 2.238], "birefringence": 0.12, "reflectance_below_the_gap": 0.14, "electronic_polarisability_Å3_per_formula_unit": 10.2, "electronic_permittivity_tensor": [[4.49, 0, 0], [0, 5.01, 0], [0, 0, 4.92]], "born_charges_e": [{"site": "Ca", "mean": 2.54, "tensor": [[2.45, -0.11, 0], [0, 2.57, 0], [0, 0, 2.59]]}, {"site": "Mn", "mean": 3.28, "tensor": [[2.93, -0.16, 0.01], [-0.72, 3.48, 0.35], [0.13, 0.72, 3.44]]}, {"site": "O1", "mean": -2.38, "tensor": [[-2.55, 0, 0], [0, -3.01, -0.79], [0, -0.56, -1.58]]}, {"site": "O2", "mean": -2.41, "tensor": [[-1.43, 0.21, 0], [0.07, -1.86, 0], [0, 0, -3.94]]}, {"site": "O3", "mean": -2.15, "tensor": [[-2.16, 0.02, -0.01], [0.33, -2.33, 0.15], [-0.01, 0.11, -1.97]]}]}, "measured": ["Measured: refractive index 2.07 (marokite, at 589 nm, least principal value).", "Measured: refractive index 2.42 (marokite, single crystal, at 589 nm, greatest principal value, approximate value)."], "structure": {"cell": {"a": 3.162, "b": 9.994, "c": 9.696}, "sites": [["Ca", "4d", 0.1815, 0.1478, 0.25], ["Mn", "8e", 0.2984, 0.6126, 0.5684], ["O", "4c", 0.093, 0.25, 0], ["O", "4d", 0.3099, 0.8152, 0.25], ["O", "8e", 0.3015, 0.5275, 0.1079]], "relaxed_in": "r²SCAN+U (U = 1.7 eV on Mn)", "starting_structure": "a measured one from the Crystallography Open Database"}, "ground_state": {"method": "r²SCAN+U", "program": "dft", "energy_above_hull_meV_per_atom": 0, "magnetic_order": "antiferromagnetic"}, "run_times": {"this_property": ["HSE06 single point (56 atoms, 12 k-points, spin-polarised): 22 min on 16 vCPUs (AMD EPYC).", "HSE06 DFPT permittivity and Born charges with their ground state (56 atoms, 12 k-points, spin-polarised): 60 min on 32 vCPUs (AMD EPYC).", "Together these used 38 vCPU-hours."]}}